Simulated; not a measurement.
{"material": "Si₀.₉₆₈₇₅Sn₀.₀₃₁₂₅/Si₀.₇₈₁₂₅Ge₀.₂₁₈₇₅ on Si₀.₇₅Ge₀.₂₅(001)", "family": "junctions of silicon, germanium and tin", "design": {"substrate": "Si0.75Ge0.25", "face": "001", "first": "Si0.96875Sn0.03125", "second": "Si0.78125Ge0.21875"}, "junction": "Si₀.₉₆₈₇₅Sn₀.₀₃₁₂₅/Si₀.₇₈₁₂₅Ge₀.₂₁₈₇₅ on Si₀.₇₅Ge₀.₂₅(001)", "substrate": "Si0.75Ge0.25", "face": "001", "method": "VASP. Each layer is strained to the substrate's lattice and relaxed in r²SCAN+rVV10. Its band edges are HSE06's, plus the shift that spin–orbit coupling gives the valence edge in r²SCAN. A superlattice of the two, relaxed in r²SCAN, lines them up. An alloy's conduction edge is the centre of its lowest unfolded valley. Its valence edge comes from the centre of its cell's three top levels, split again by the standard three-band formula, with its parents' calculated splitting under this strain and the cell's own strength of spin–orbit coupling.", "check_against_measurements": {"summary": "Against 19 measured junctions on (001), the barrier for holes missed by 0.10 eV on average, which passed narrowly. Most were measured by only one laboratory each, 17 have pure silicon as one side, and only three differ in tin, by up to 10%. The four barriers for electrons all join silicon to alloys with at most 35% germanium, so those in germanium-rich or tin alloys are unchecked, as are junctions of germanium with its tin alloys, the (110) face and the gaps.", "properties": {"barrier for holes": {"bar": "met", "least_change_taken_as_resolved": "0.2 eV"}, "barrier for electrons": {"bar": "missed, with only four measured junctions against the six needed, though those were 0.05 eV off on average", "least_change_taken_as_resolved": "0.2 eV"}}}, "limits": "The atoms are at rest and the interfaces abrupt. Each layer is taken as coherent and uniform, whether or not it could be grown so. This method's gaps are mostly too small, by up to about 0.3 eV in cubic III–V compounds, 0.5 in cubic II–VI ones and 0.9 in ZnO, so it can close a narrow gap that is really open. Against the centre of the top levels in cells of 256 atoms, in r²SCAN without spin–orbit coupling, an alloy's valence edge was mostly within 0.04 eV, but up to 0.12 too low in alloys of very unlike anions, whose highest, partly localised level lay up to 0.18 above it. The small cell also mixes the valleys, so the conduction edge can lie 0.3 eV above the cell's lowest level, and is then uncertain by about 0.1.", "definition": "A barrier is the step in energy that a carrier meets in passing from the first layer into the second, as the mean of the superlattice's two interfaces. For electrons it is the second layer's conduction edge less the first's, and for holes the first layer's valence edge less the second's.", "barriers_eV": {"HSE06": {"electrons": 0.111, "holes": -0.055}, "HSE06 with spin–orbit coupling": {"electrons": 0.111, "holes": -0.07}}, "alignment_as_calculated": "of type II, with electrons in the first layer and holes in the second, whose edges lie 0.91 eV apart, though its smaller barrier is near enough to zero for the method's error to change the type", "first_layer": {"material": "Si0.96875Sn0.03125", "cell": "one special quasirandom structure of 32 atoms", "unstrained_a_by_Vegards_law_A": 5.466, "mean_strain_in_plane_percent": 0.37, "strain_along_growth_axis_percent": -0.32, "mean_tensile_stress_in_plane_GPa": 0.7, "mean_bond_lengths_A": {"Si–Si": 2.361, "Si–Sn": 2.521}, "band_gap_eV": {"HSE06": 0.998, "HSE06 with spin–orbit coupling": 0.982}, "HSE06_valleys_above_conduction_edge_eV": {"Δ": [0.08, 0.08, 0.0], "X": [0.19, 0.19, 0.11], "L": [1.03, 1.03, 1.03, 1.03], "Γ": [2.11]}, "splitting_of_top_two_valence_bands_from_its_parents_under_this_strain_eV": 0.035, "small_cells_own_highest_level_above_the_valence_edge_eV": -0.019, "structure_before_relaxing": {"cell_A": [[7.758, 0.0, 0.0], [0.0, 7.758, 0.0], [0.0, 0.0, 10.895]], "symbols": ["Si", "Si", "Si", "Si", "Si", "Si", "Si", "Si", "Si", "Si", "Si", "Si", "Si", "Si", "Si", "Si", "Si", "Si", "Si", "Si", "Si", "Si", "Si", "Si", "Si", "Si", "Si", "Si", "Si", "Sn", "Si", "Si"], "positions_A": [[0.0, 0.0, 0.681], [1.94, 0.0, 2.043], [1.94, 1.94, 3.405], [0.0, 1.94, 4.766], [0.0, 0.0, 6.128], [1.94, 0.0, 7.49], [1.94, 1.94, 8.852], [0.0, 1.94, 10.214], [0.0, 3.879, 0.681], [1.94, 3.879, 2.043], [1.94, 5.819, 3.405], [0.0, 5.819, 4.766], [0.0, 3.879, 6.128], [1.94, 3.879, 7.49], [1.94, 5.819, 8.852], [0.0, 5.819, 10.214], [3.879, 0.0, 0.681], [5.819, 0.0, 2.043], [5.819, 1.94, 3.405], [3.879, 1.94, 4.766], [3.879, 0.0, 6.128], [5.819, 0.0, 7.49], [5.819, 1.94, 8.852], [3.879, 1.94, 10.214], [3.879, 3.879, 0.681], [5.819, 3.879, 2.043], [5.819, 5.819, 3.405], [3.879, 5.819, 4.766], [3.879, 3.879, 6.128], [5.819, 3.879, 7.49], [5.819, 5.819, 8.852], [3.879, 5.819, 10.214]]}, "structure_after_relaxing": {"cell_A": [[7.758, 0.0, 0.0], [0.0, 7.758, 0.0], [0.0, 0.0, 10.897]], "symbols": ["Si", "Si", "Si", "Si", "Si", "Si", "Si", "Si", "Si", "Si", "Si", "Si", "Si", "Si", "Si", "Si", "Si", "Si", "Si", "Si", "Si", "Si", "Si", "Si", "Si", "Si", "Si", "Si", "Si", "Sn", "Si", "Si"], "positions_A": [[0.019, -0.0, 0.709], [1.94, -0.0, 2.043], [1.94, 1.92, 3.378], [0.019, 1.921, 4.74], [0.003, 0.0, 6.133], [1.94, 0.0, 7.492], [1.94, 1.937, 8.851], [0.019, 1.921, 10.244], [-0.0, 3.879, 0.682], [1.94, 3.879, 2.041], [1.94, 5.838, 3.378], [0.019, 5.838, 4.74], [0.115, 3.879, 6.03], [1.94, 3.879, 7.486], [1.94, 5.821, 8.851], [0.019, 5.838, 10.244], [3.86, -0.0, 0.709], [5.819, 0.0, 2.045], [5.819, 1.94, 3.405], [3.86, 1.921, 4.74], [3.877, 0.0, 6.133], [5.819, 0.0, 7.498], [5.819, 1.825, 8.953], [3.86, 1.921, 10.244], [3.88, 3.879, 0.682], [5.819, 3.879, 2.043], [5.819, 5.818, 3.405], [3.86, 5.838, 4.74], [3.765, 3.879, 6.03], [5.819, 3.879, 7.492], [5.819, 5.933, 8.953], [3.86, 5.838, 10.244]]}}, "second_layer": {"material": "Si0.78125Ge0.21875", "cell": "one special quasirandom structure of 32 atoms", "unstrained_a_by_Vegards_law_A": 5.48, "mean_strain_in_plane_percent": 0.11, "strain_along_growth_axis_percent": -0.28, "mean_tensile_stress_in_plane_GPa": 0.4, "mean_bond_lengths_A": {"Ge–Ge": 2.433, "Si–Ge": 2.391, "Si–Si": 2.358}, "band_gap_eV": {"HSE06": 1.054, "HSE06 with spin–orbit coupling": 1.023}, "HSE06_valleys_above_conduction_edge_eV": {"Δ": [0.04, 0.05, 0.0], "X": [0.14, 0.15, 0.09], "L": [0.82, 0.82, 0.82, 0.83], "Γ": [2.09]}, "splitting_of_top_two_valence_bands_from_its_parents_under_this_strain_eV": 0.01, "small_cells_own_highest_level_above_the_valence_edge_eV": 0.001, "structure_before_relaxing": {"cell_A": [[7.758, 0.0, 0.0], [0.0, 7.758, 0.0], [0.0, 0.0, 10.949]], "symbols": ["Si", "Si", "Si", "Si", "Si", "Si", "Si", "Si", "Si", "Si", "Ge", "Si", "Si", "Si", "Ge", "Si", "Si", "Si", "Si", "Si", "Si", "Si", "Si", "Ge", "Ge", "Si", "Si", "Si", "Ge", "Ge", "Ge", "Si"], "positions_A": [[0.0, 0.0, 0.684], [1.94, 0.0, 2.053], [1.94, 1.94, 3.421], [0.0, 1.94, 4.79], [0.0, 0.0, 6.159], [1.94, 0.0, 7.527], [1.94, 1.94, 8.896], [0.0, 1.94, 10.264], [0.0, 3.879, 0.684], [1.94, 3.879, 2.053], [1.94, 5.819, 3.421], [0.0, 5.819, 4.79], [0.0, 3.879, 6.159], [1.94, 3.879, 7.527], [1.94, 5.819, 8.896], [0.0, 5.819, 10.264], [3.879, 0.0, 0.684], [5.819, 0.0, 2.053], [5.819, 1.94, 3.421], [3.879, 1.94, 4.79], [3.879, 0.0, 6.159], [5.819, 0.0, 7.527], [5.819, 1.94, 8.896], [3.879, 1.94, 10.264], [3.879, 3.879, 0.684], [5.819, 3.879, 2.053], [5.819, 5.819, 3.421], [3.879, 5.819, 4.79], [3.879, 3.879, 6.159], [5.819, 3.879, 7.527], [5.819, 5.819, 8.896], [3.879, 5.819, 10.264]]}, "structure_after_relaxing": {"cell_A": [[7.758, 0.0, 0.0], [0.0, 7.758, 0.0], [0.0, 0.0, 10.929]], "symbols": ["Si", "Si", "Si", "Si", "Si", "Si", "Si", "Si", "Si", "Si", "Ge", "Si", "Si", "Si", "Ge", "Si", "Si", "Si", "Si", "Si", "Si", "Si", "Si", "Ge", "Ge", "Si", "Si", "Si", "Ge", "Ge", "Ge", "Si"], "positions_A": [[0.001, 0.009, 0.693], [1.932, 0.023, 2.035], [1.933, 1.929, 3.409], [0.003, 1.932, 4.771], [-0.003, 0.007, 6.137], [1.932, 0.02, 7.483], [1.907, 1.932, 8.857], [-0.0, 1.931, 10.25], [-0.004, 3.869, 0.689], [1.913, 3.855, 2.059], [1.93, 5.829, 3.416], [-0.02, 5.827, 4.801], [0.021, 3.874, 6.118], [1.912, 3.859, 7.508], [1.932, 5.826, 8.881], [0.004, 5.826, 10.297], [3.878, -0.013, 0.712], [5.826, -0.0, 2.055], [5.826, 1.932, 3.415], [3.877, 1.913, 4.746], [3.882, 0.012, 6.141], [5.827, 0.025, 7.489], [5.85, 1.909, 8.879], [3.878, 1.909, 10.222], [3.883, 3.892, 0.709], [5.846, 3.878, 2.08], [5.83, 5.825, 3.422], [3.9, 5.846, 4.777], [3.858, 3.87, 6.122], [5.848, 3.856, 7.516], [5.825, 5.854, 8.905], [3.874, 5.845, 10.273]]}}, "superlattice_before_relaxing": {"cell_A": [[7.758, 0.0, 0.0], [0.0, 7.758, 0.0], [0.0, 0.0, 32.74]], "symbols": ["Si", "Si", "Si", "Si", "Si", "Si", "Si", "Si", "Si", "Si", "Si", "Si", "Si", "Si", "Si", "Si", "Si", "Si", "Si", "Si", "Si", "Si", "Si", "Si", "Si", "Si", "Si", "Si", "Si", "Sn", "Si", "Si", "Si", "Si", "Si", "Si", "Si", "Si", "Si", "Si", "Si", "Si", "Si", "Si", "Si", "Si", "Si", "Si", "Si", "Si", "Si", "Si", "Si", "Si", "Si", "Si", "Si", "Si", "Ge", "Si", "Si", "Si", "Ge", "Si", "Si", "Si", "Si", "Si", "Si", "Si", "Si", "Ge", "Ge", "Si", "Si", "Si", "Ge", "Ge", "Ge", "Si", "Si", "Si", "Si", "Si", "Si", "Si", "Ge", "Si", "Si", "Si", "Si", "Si", "Ge", "Si", "Si", "Si"], "positions_A": [[0.019, 0.0, 0.709], [1.94, 0.0, 2.043], [1.94, 1.92, 3.378], [0.019, 1.921, 4.74], [0.003, 0.0, 6.133], [1.94, 0.0, 7.492], [1.94, 1.937, 8.851], [0.019, 1.921, 10.244], [7.758, 3.879, 0.682], [1.94, 3.879, 2.041], [1.94, 5.838, 3.378], [0.019, 5.838, 4.74], [0.115, 3.879, 6.03], [1.94, 3.879, 7.486], [1.94, 5.821, 8.851], [0.019, 5.838, 10.244], [3.86, 0.0, 0.709], [5.819, 0.0, 2.045], [5.819, 1.94, 3.405], [3.86, 1.921, 4.74], [3.877, 0.0, 6.133], [5.819, 0.0, 7.498], [5.819, 1.825, 8.953], [3.86, 1.921, 10.244], [3.88, 3.879, 0.682], [5.819, 3.879, 2.043], [5.819, 5.818, 3.405], [3.86, 5.838, 4.74], [3.765, 3.879, 6.03], [5.819, 3.879, 7.492], [5.819, 5.933, 8.953], [3.86, 5.838, 10.244], [0.019, 0.0, 11.606], [1.94, 0.0, 12.94], [1.94, 1.92, 14.275], [0.019, 1.921, 15.637], [7.758, 3.879, 11.579], [1.94, 3.879, 12.938], [1.94, 5.838, 14.275], [0.019, 5.838, 15.637], [3.86, 0.0, 11.606], [5.819, 0.0, 12.943], [5.819, 1.94, 14.302], [3.86, 1.921, 15.637], [3.88, 3.879, 11.579], [5.819, 3.879, 12.94], [5.819, 5.818, 14.302], [3.86, 5.838, 15.637], [0.001, 0.009, 17.039], [1.932, 0.023, 18.381], [1.933, 1.929, 19.755], [0.003, 1.932, 21.117], [7.756, 0.007, 22.483], [1.932, 0.02, 23.829], [1.907, 1.932, 25.203], [7.758, 1.931, 26.596], [7.755, 3.869, 17.035], [1.913, 3.855, 18.405], [1.93, 5.829, 19.762], [7.739, 5.827, 21.147], [0.021, 3.874, 22.464], [1.912, 3.859, 23.854], [1.932, 5.826, 25.227], [0.004, 5.826, 26.643], [3.878, 7.745, 17.058], [5.826, 7.758, 18.401], [5.826, 1.932, 19.761], [3.877, 1.913, 21.091], [3.882, 0.012, 22.487], [5.827, 0.025, 23.835], [5.85, 1.909, 25.225], [3.878, 1.909, 26.568], [3.883, 3.892, 17.055], [5.846, 3.878, 18.426], [5.83, 5.825, 19.768], [3.9, 5.846, 21.123], [3.858, 3.87, 22.468], [5.848, 3.856, 23.862], [5.825, 5.854, 25.25], [3.874, 5.845, 26.619], [0.001, 0.009, 27.969], [1.932, 0.023, 29.31], [1.933, 1.929, 30.684], [0.003, 1.932, 32.046], [7.755, 3.869, 27.965], [1.913, 3.855, 29.334], [1.93, 5.829, 30.691], [7.739, 5.827, 32.077], [3.878, 7.745, 27.988], [5.826, 7.758, 29.33], [5.826, 1.932, 30.69], [3.877, 1.913, 32.021], [3.883, 3.892, 27.984], [5.846, 3.878, 29.355], [5.83, 5.825, 30.697], [3.9, 5.846, 32.052]]}, "superlattice_after_relaxing": {"cell_A": [[7.758, 0.0, 0.0], [0.0, 7.758, 0.0], [0.0, 0.0, 32.74]], "symbols": ["Si", "Si", "Si", "Si", "Si", "Si", "Si", "Si", "Si", "Si", "Si", "Si", "Si", "Si", "Si", "Si", "Si", "Si", "Si", "Si", "Si", "Si", "Si", "Si", "Si", "Si", "Si", "Si", "Si", "Sn", "Si", "Si", "Si", "Si", "Si", "Si", "Si", "Si", "Si", "Si", "Si", "Si", "Si", "Si", "Si", "Si", "Si", "Si", "Si", "Si", "Si", "Si", "Si", "Si", "Si", "Si", "Si", "Si", "Ge", "Si", "Si", "Si", "Ge", "Si", "Si", "Si", "Si", "Si", "Si", "Si", "Si", "Ge", "Ge", "Si", "Si", "Si", "Ge", "Ge", "Ge", "Si", "Si", "Si", "Si", "Si", "Si", "Si", "Ge", "Si", "Si", "Si", "Si", "Si", "Ge", "Si", "Si", "Si"], "positions_A": [[-0.018, 0.005, 0.679], [1.943, -0.001, 1.982], [1.941, 1.907, 3.355], [0.026, 1.915, 4.734], [0.004, -0.001, 6.133], [1.939, -0.001, 7.494], [1.94, 1.937, 8.853], [0.024, 1.918, 10.252], [7.75, 3.873, 0.692], [1.941, 3.879, 2.037], [1.941, 5.85, 3.355], [0.024, 5.842, 4.731], [0.119, 3.88, 6.024], [1.94, 3.88, 7.486], [1.94, 5.821, 8.853], [0.024, 5.84, 10.251], [3.897, 0.003, 0.663], [5.815, 0.006, 2.052], [5.817, 1.938, 3.415], [3.853, 1.916, 4.737], [3.875, -0.001, 6.134], [5.819, -0.0, 7.501], [5.818, 1.823, 8.962], [3.855, 1.916, 10.254], [3.887, 3.875, 0.688], [5.817, 3.873, 2.056], [5.817, 5.82, 3.405], [3.855, 5.842, 4.733], [3.76, 3.88, 6.025], [5.818, 3.879, 7.492], [5.818, 5.936, 8.962], [3.854, 5.842, 10.253], [0.033, -0.001, 11.621], [1.934, 0.0, 13.0], [1.936, 1.95, 14.321], [-0.012, 1.948, 15.662], [7.761, 3.88, 11.583], [1.94, 3.879, 12.947], [1.936, 5.809, 14.321], [-0.006, 5.811, 15.669], [3.846, -0.001, 11.63], [5.824, -0.002, 12.937], [5.823, 1.94, 14.286], [3.891, 1.922, 15.642], [3.876, 3.88, 11.582], [5.818, 3.882, 12.935], [5.823, 5.819, 14.296], [3.886, 5.837, 15.649], [-0.009, 0.003, 17.005], [1.935, 0.023, 18.341], [1.933, 1.925, 19.731], [0.005, 1.931, 21.101], [7.757, 0.007, 22.473], [1.931, 0.021, 23.823], [1.906, 1.931, 25.2], [7.761, 1.927, 26.6], [7.748, 3.877, 17.032], [1.917, 3.857, 18.386], [1.935, 5.834, 19.74], [7.741, 5.829, 21.129], [0.023, 3.874, 22.45], [1.91, 3.859, 23.849], [1.931, 5.828, 25.225], [0.007, 5.829, 26.651], [3.888, 7.762, 17.012], [5.825, 7.758, 18.379], [5.827, 1.93, 19.746], [3.875, 1.91, 21.076], [3.882, 0.013, 22.48], [5.828, 0.026, 23.829], [5.852, 1.906, 25.225], [3.877, 1.907, 26.57], [3.89, 3.876, 17.028], [5.842, 3.881, 18.419], [5.825, 5.829, 19.755], [3.899, 5.85, 21.114], [3.856, 3.868, 22.458], [5.85, 3.856, 23.856], [5.827, 5.856, 25.253], [3.872, 5.847, 26.623], [0.004, 0.011, 27.988], [1.936, 0.025, 29.341], [1.935, 1.939, 30.715], [-0.008, 1.939, 32.065], [7.757, 3.867, 27.966], [1.91, 3.852, 29.344], [1.93, 5.817, 30.715], [7.726, 5.818, 32.091], [3.875, 7.746, 27.999], [5.822, 7.759, 29.344], [5.823, 1.94, 30.7], [3.887, 1.946, 32.056], [3.88, 3.891, 27.989], [5.849, 3.876, 29.353], [5.828, 5.816, 30.7], [3.911, 5.811, 32.072]]}, "run_times": ["r²SCAN+rVV10 relaxation of a strained layer in VASP, 2 runs (32 atoms): 845 to 871 s each on 16 vCPUs (Intel Xeon).", "r²SCAN and HSE06 levels of a strained layer in VASP, 2 runs (32 atoms): 364 to 1,171 s each on 16 vCPUs (AMD EPYC, Intel Xeon).", "r²SCAN levels of a strained layer, without and with spin–orbit coupling, in VASP, 2 runs (32 atoms): 215 to 585 s each on 16 vCPUs (AMD EPYC, Intel Xeon).", "r²SCAN relaxation of the superlattice in VASP (96 atoms): 309 s on 60 vCPUs (Intel Xeon)."]}